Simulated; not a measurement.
{"formula": "Fe3NiP4", "space_group": "Pm", "property": "orbital make-up of the electronic states", "method": {"name": "r²SCAN, with Löwdin's projections of the states", "program": "our DFT code", "known_error": "In our tests on 61 crystals, our DFT code and VASP agreed within 0.05 eV on a centre and 1 point on a share nine times in ten, but another choice of orbitals often changes a share by 10 to 60% of itself, and typically moves a centre by 0.1 eV, or by 0.3 for an early metal's d and 0.7 for a metal's p."}, "notes": ["Our DFT code projects the states on free atoms' orbitals, made orthogonal by Löwdin's method, and our own script averages over energy, so counts and shares are approximate.", "A shell's centre is the mean energy of the middle 80% of its filled states, over all its element's atoms, and its marks are the means around their 10% and 90% points. Its count includes its share of the bonds, so a formally empty shell has one too.", "Energies are from the Fermi level, and states are counted down to −12 eV, or −17 for P 3p. A shell may have gaps between its marks, so its centre is a mean and needn't be a level. Weight in a distant band can pull a mark far out, and the centre too.", "Densities of states are of both spins, and are converged to about 5%, except beside narrow peaks and in dips. Those at the Fermi level are averaged over about 0.1 eV, so beside a steep edge they take in its tail.", "The rest of the states lies in shells that aren't named, such as most elements' outer s, or in no orbital, as between the atoms. Most metals' empty p shells aren't projected on, so their neighbours' counts and shares take in part of that weight.", "The remaining notes are on the crystal's structure and ground state.", "r²SCAN puts the magnetic metals Cr, Fe and Co too low in energy beside many of their compounds, so one that has been made can seem unstable, most of all where that element is among its competing phases.", "r²SCAN can give a metal moments that are too large, or that the real one lacks, and can choose the wrong order."], "values": {"filled_shells": {"Fe 3d": {"electrons_per_atom": 7.0, "centre_eV": -2.77, "lower_mark_eV": -5.6, "upper_mark_eV": -1.0}, "Ni 3d": {"electrons_per_atom": 8.8, "centre_eV": -3.22, "lower_mark_eV": -5.4, "upper_mark_eV": -1.5}, "P 3p": {"electrons_per_atom": 3.6, "centre_eV": -5.47, "lower_mark_eV": -9.0, "upper_mark_eV": -2.5}}, "states_at_the_fermi_level_per_eV_per_atom": 0.26, "mean_states_per_eV_per_atom_in_ranges_from_the_fermi_level": {"−1.5 to 0 eV": 0.59, "−0.3 to 0 eV": 0.26, "0 to 0.3 eV": 0.41, "0 to 1.5 eV": 0.6}, "shares_at_the_fermi_level_percent": {"Fe 3d": 59, "P 3p": 21, "Ni 3d": 11, "the rest": 9}, "states_at_the_fermi_level_per_eV_per_atom_of_its_element": {"Fe 3d": 0.41, "Ni 3d": 0.23, "P 3p": 0.11}}, "structure": {"cell": {"a": 5.147, "b": 3.134, "c": 5.726, "beta": 89.98}, "sites": [["Fe", "1a", 0, 0, 0], ["Fe", "1a", 0.5012, 0, 0.8984], ["Fe", "1b", -0.0032, 0.5, 0.4015], ["Ni", "1b", 0.4972, 0.5, 0.4962], ["P", "1a", 0.1873, 0, 0.6309], ["P", "1a", 0.6941, 0, 0.2674], ["P", "1b", 0.2996, 0.5, 0.1232], ["P", "1b", 0.8082, 0.5, 0.7707]], "relaxed_in": "r²SCAN", "starting_structure": "a calculated one from the Materials Project"}, "ground_state": {"method": "r²SCAN", "program": "our DFT code", "energy_above_hull_meV_per_atom": 32, "magnetic_order": "ferrimagnetic"}, "notes_on_the_results": {"notes": ["Within 1.5 eV of the Fermi level the density of states, per eV and atom and averaged over about 0.1 eV, is highest (1.24) at −1.20 eV. Within 1.5 eV of the Fermi level it is lowest (0.24) at −0.40 eV."]}, "run_times": {"this_property": ["Our DFT code, r²SCAN single point with density of states (8 atoms, 462 k-points, 3,276-point k-mesh for the density of states, spin-polarised): 83 s on 16 vCPUs (AMD EPYC)."]}}